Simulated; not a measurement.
{"formula": "CaCoSi", "space_group": "P4/nmm", "property": "Bader charges", "method": {"name": "r²SCAN+rVV10, with Bader's analysis of the density", "program": "our DFT code", "known_error": "In our tests on over 100 crystals, our DFT code's and VASP's mean charges of an element differed by 0.01 e in the median, and by about 0.3 e at most, in perchlorates, where our DFT code's match a calculation with all the electrons."}, "notes": ["A Bader charge is not an oxidation state: in a salt it's usually smaller, and in an alloy it also counts how the atoms share the space.", "Our own script averages the atoms' charges, and gives any maximum of the density on a bond between two like atoms of a non-metal or metalloid to those atoms.", "Electrons between the atoms, as in an electride, count as an atom's unless the density has a maximum there.", "The remaining notes are on the crystal's structure and ground state.", "r²SCAN puts the magnetic metals Cr, Fe and Co too low in energy beside many of their compounds, so one that has been made can seem unstable, most of all where that element is among its competing phases."], "structure": {"origin_choice": 2, "cell": {"a": 3.861, "c": 7.546}, "sites": [["Ca", "2c", 0.25, 0.25, 0.316], ["Co", "2a", 0.75, 0.25, 0], ["Si", "2c", 0.25, 0.25, 0.845]], "relaxed_in": "r²SCAN+rVV10", "starting_structure": "a calculated one from the Materials Project"}, "values": {"mean_charges_e": {"Ca": 1.28, "Co": -0.62, "Si": -0.66}, "mean_basin_volumes_Å3": {"Ca": 16.0, "Co": 14.3, "Si": 26.0}}, "ground_state": {"method": "r²SCAN+rVV10", "program": "our DFT code", "energy_above_hull_meV_per_atom": 19, "magnetic_order": "none"}, "run_times": {"this_property": ["Our DFT code, r²SCAN+rVV10 single point with Bader charges (6 atoms, 810 k-points): 13 s on 4 vCPUs (AMD EPYC)."]}}